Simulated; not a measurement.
{"formula": "Ho3Ir4Ge13", "space_group": "Pm-3n", "property": "relaxed structure and formation energy", "method": {"name": "r²SCAN", "program": "our DFT code", "known_error": "On compounds of trivalent lanthanides with 4f in the core in our tests, it missed measured volumes by 1.5% and five formation enthalpies by 0.1 eV per atom on average. Its competing phases and elements may have used any of our builds. Put on one zero, their energies agreed within 0.13 meV per atom in nine of ten, but about one magnetic run in fifty ended in another state."}, "notes": ["A learned potential took the relaxation's first steps, and DFT finished it. No distortion of lower symmetry was looked for, except any that an order of spins or orbitals brings, so the crystal may be unstable against one.", "The values with spin–orbit coupling rest on a further run, with no atom moved. All the others leave it out. The coupling's change in the states at the Fermi level is from a coarse mesh of k-points, which in our tests left it up to 0.06 per eV per atom off.", "The hull is built from a list of measured and predicted phases of these elements, in the same method. Most of those were relaxed by a learned potential and then loosely by DFT, which in a few left the potential's cell as it was.", "The states at the Fermi level are averaged over about 0.1 eV.", "A label such as Ge1 counts that element's sites, in the structure's order.", "The formation energy is relative to hcp Ho (taken without spin, though weak 5d moments would lower that metal by about 20 meV per atom in r²SCAN with 4f frozen), fcc Ir and diamond Ge.", "Our list of phases has no other structure of this formula, so none was compared.", "Ho is calculated as trivalent, with its 4f electrons held in the core, so their moment and levels are left out. Its PAW file is pslibrary's, regenerated with an added f projector that was set by agreement with VASP.", "Holding 4f in the core leaves false steps in formation energy from one lanthanide to the next. The energy above the hull mostly cancels these steps. A frozen 4f shell overstates the lanthanides' contraction.", "Its values with spin–orbit coupling are our DFT code's without it, plus the changes that VASP finds in r²SCAN, since our DFT code can't add it with our PAW files that hold 4f electrons in the core."], "structure": {"cell": {"a": 8.961}, "sites": [["Ho", "6c", 0.25, 0, 0.5], ["Ir", "8e", 0.25, 0.25, 0.25], ["Ge", "2a", 0, 0, 0], ["Ge", "24k", 0, 0.1442, 0.3068]], "relaxed_in": "r²SCAN", "before_relaxation": {"source": "a calculated one from the Materials Project", "space_group": "Pm-3n", "cell": {"a": 8.966}, "sites": [["Ho", "6c", 0.25, 0, 0.5], ["Ir", "8e", 0.25, 0.25, 0.25], ["Ge", "2a", 0, 0, 0], ["Ge", "24k", 0, 0.1443, 0.3071]]}}, "values": {"formation_energy_eV_per_atom": -0.51, "energy_above_hull_meV_per_atom": 59, "band_gap_eV": 0.0, "states_at_fermi_level_per_eV_per_atom": 0.34, "unenhanced_sommerfeld_coefficient_mJ_per_K2_per_mol_of_atoms": 0.79, "density_g_per_cm3": 10.19, "volume_Å3_per_atom": 17.99, "magnetic_order_without_4f_moments": "none", "formation_energy_with_spin_orbit_eV_per_atom": -0.502, "band_gap_with_spin_orbit_eV": 0.0, "states_at_fermi_level_with_spin_orbit_per_eV_per_atom": 0.33, "dimensions_of_bonding": 3, "is_polar": false, "nearest_neighbours_Å": {"Ir–Ge": 2.49, "Ge–Ge": 2.59, "Ho–Ge": 3.11}, "neighbours": {"Ho": "12 Ge (8 at 3.11 and 4 at 3.23 Å) and 4 Ir at 3.17 Å", "Ir": "6 Ge at 2.49 Å and 3 Ho at 3.17 Å", "Ge1": "12 Ge at 3.04 Å [distorted icosahedron]", "Ge2": "2 Ir at 2.49 Å, 4 Ge (1 at 2.59, 1 at 3.04 and 2 at 3.10 Å) and 3 Ho (2 at 3.11 and 1 at 3.23 Å)"}, "lowest_mixture_of_other_formulas": [{"formula": "HoIrGe2", "space_group": "Immm", "share_of_atoms": 0.5, "formation_energy_eV_per_atom": -0.875, "structure_is_from": "the Materials Project"}, {"formula": "HoIr3Ge7", "space_group": "R-3c", "share_of_atoms": 0.275, "formation_energy_eV_per_atom": -0.478, "structure_is_from": "Alexandria"}, {"formula": "Ge", "share_of_atoms": 0.225}], "energy_above_that_mixture_meV_per_atom": 59}, "notes_on_the_results": {"notes": ["The relaxed crystal is itself among the listed phases, one from the Materials Project, and the Materials Project or the COD lists a sample in its space group.", "No lower state came from starting with parallel spins."]}, "run_times": {"relaxation_and_ground_state": ["The learned potential PET-OMat, first guess at the structure, which DFT may not use (40 atoms): 13 s on 4 vCPUs (AMD EPYC).", "Our DFT code, r²SCAN single point, 3 runs (40 atoms, spin-polarised): from 18 s (3×3×3 k-mesh) to 29 s (54 k-points, light settings) on 16 vCPUs (Intel Xeon), summing to 68 s.", "Our DFT code, r²SCAN single point (40 atoms, 54 k-points, light settings): 31 s on 4 vCPUs (Intel Xeon).", "Our DFT code, r²SCAN relaxation, 2 runs (40 atoms): 48 s (54 k-points, 6 steps) and 49 s (128 k-points, 4 steps) on 16 vCPUs (Intel Xeon).", "Our DFT code, r²SCAN single point with band energies (40 atoms, 54 k-points, bands at 36 k-points): 50 s on 16 vCPUs (Intel Xeon)."]}}